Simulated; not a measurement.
{"material": "Ge/Hg₀.₂₅Zn₀.₇₅S₀.₅Se₀.₅ on GaAs(110)", "family": "junctions between semiconductors of different families", "design": {"substrate": "GaAs", "face": "110", "first": "Ge", "second": "Hg0.25Zn0.75S0.5Se0.5"}, "junction": "Ge/Hg₀.₂₅Zn₀.₇₅S₀.₅Se₀.₅ on GaAs(110)", "substrate": "GaAs", "face": "110", "method": "VASP. Each layer is strained to the substrate's lattice and relaxed in r²SCAN+rVV10. Its band edges are HSE06's, plus the shift that spin–orbit coupling gives the valence edge in r²SCAN. A superlattice of the two, relaxed in r²SCAN, lines them up. An alloy's conduction edge is the centre of its lowest unfolded valley. Its valence edge comes from the centre of its cell's three top levels, split again by the standard three-band formula, with its parents' calculated splitting under this strain and the cell's own strength of spin–orbit coupling.", "check_against_measurements": {"summary": "Against 14 measured junctions between families, the barrier for holes missed by 0.38 eV on average and by up to 0.75. Ten have germanium or its tin alloy as one side, six of them from one laboratory, and all ten steps came out too large in size. Only two join a III–V to a II–VI, and both came out about 0.2 eV too small. The other two, with silicon and copper chloride, came out 0.6 eV too small, and silicon-rich layers were left out of these rules after that was seen. Ten were measured on (001), where the offset depends on the interface's make-up, and all were calculated on (110). Barriers for electrons missed by 0.34 on average, their changes were no better than predicting none, and the gaps weren't scored.", "properties": {"barrier for holes": {"bar": "missed, with values 0.38 eV off on average against a bar of 0.34, though its error in a change is 0.17 where predicting no change has 0.49", "least_change_taken_as_resolved": "0.65 eV"}}, "failed": {"barrier for electrons": "an error in a change of 0.34 eV, against a bar of 0.17 and 0.33 for predicting no change"}}, "limits": "The atoms are at rest and the interfaces abrupt. Each layer is taken as coherent and uniform, whether or not it could be grown so. This method's gaps are mostly too small, by up to about 0.3 eV in cubic III–V compounds, 0.5 in cubic II–VI ones and 0.9 in ZnO, so it can close a narrow gap that is really open. Real interfaces between families mix and dope each other, which is left out. Against the centre of the top levels in cells of 256 atoms, in r²SCAN without spin–orbit coupling, an alloy's valence edge was mostly within 0.04 eV, but up to 0.12 too low in alloys of very unlike anions, whose highest, partly localised level lay up to 0.18 above it. The small cell also mixes the valleys, so the conduction edge can lie 0.3 eV above the cell's lowest level, and is then uncertain by about 0.1.", "definition": "A barrier is the step in energy that a carrier meets in passing from the first layer into the second, as the mean of the superlattice's two interfaces. For electrons it is the second layer's conduction edge less the first's, and for holes the first layer's valence edge less the second's.", "barriers_eV": {"HSE06": {"electrons": -0.274, "holes": 1.377}, "HSE06 with spin–orbit coupling": {"electrons": -0.274, "holes": 1.408}}, "alignment_as_calculated": "of type II, with electrons in the second layer and holes in the first, whose edges lie 0.44 eV apart (within the method's error of touching), though its smaller barrier is near enough to zero for the method's error to change the type", "first_layer": {"material": "Ge", "cell": "four atoms", "unstrained_a_by_Vegards_law_A": 5.65, "mean_strain_in_plane_percent": 0.02, "strain_along_growth_axis_percent": 0.04, "mean_tensile_stress_in_plane_GPa": -0.0, "mean_bond_lengths_A": {"Ge–Ge": 2.447}, "band_gap_eV": {"HSE06": 0.806, "HSE06 with spin–orbit coupling": 0.711}, "HSE06_valleys_above_conduction_edge_eV": {"L": [0.0, 0.0, -0.0, -0.0], "Γ": [0.08], "Δ": [0.24, 0.24, 0.24], "X": [0.44, 0.44, 0.44]}, "r2SCAN_splitting_of_top_two_valence_bands_eV": 0.002, "structure_before_relaxing": {"cell_A": [[3.996, 0.0, 0.0], [0.0, 5.651, 0.0], [0.0, 0.0, 3.995]], "symbols": ["Ge", "Ge", "Ge", "Ge"], "positions_A": [[0.0, 0.0, 0.999], [0.0, 1.413, 2.996], [1.998, 2.826, 2.996], [1.998, 4.238, 0.999]]}, "structure_after_relaxing": {"cell_A": [[3.996, 0.0, 0.0], [0.0, 5.651, 0.0], [0.0, 0.0, 3.997]], "symbols": ["Ge", "Ge", "Ge", "Ge"], "positions_A": [[0.0, 0.0, 0.999], [-0.0, 1.413, 2.998], [1.998, 2.826, 2.998], [1.998, 4.238, 0.999]]}}, "second_layer": {"material": "Hg0.25Zn0.75S0.5Se0.5", "cell": "one special quasirandom structure of 32 atoms", "unstrained_a_by_Vegards_law_A": 5.641, "mean_strain_in_plane_percent": 0.18, "strain_along_growth_axis_percent": -0.6, "mean_tensile_stress_in_plane_GPa": 0.2, "mean_bond_lengths_A": {"Hg–S": 2.544, "Hg–Se": 2.629, "Zn–S": 2.349, "Zn–Se": 2.449}, "band_gap_eV": {"HSE06": 1.91, "HSE06 with spin–orbit coupling": 1.845}, "HSE06_valleys_above_conduction_edge_eV": {"Γ": [0.0], "L": [1.41, 1.36, 1.46, 1.53], "X": [1.96, 2.0, 1.88], "Δ": [2.07, 2.1, 1.95]}, "splitting_of_top_two_valence_bands_from_its_parents_under_this_strain_eV": 0.011, "small_cells_own_highest_level_above_the_valence_edge_eV": 0.082, "structure_before_relaxing": {"cell_A": [[7.992, 0.0, 0.0], [0.0, 11.302, 0.0], [0.0, 0.0, 7.969]], "symbols": ["Hg", "Se", "Zn", "Se", "Zn", "S", "Hg", "Se", "Zn", "S", "Hg", "Se", "Zn", "S", "Hg", "S", "Zn", "Se", "Zn", "Se", "Zn", "Se", "Zn", "S", "Zn", "Se", "Zn", "S", "Zn", "S", "Zn", "S"], "positions_A": [[0.0, 0.0, 0.996], [0.0, 1.413, 2.988], [1.998, 2.826, 2.988], [1.998, 4.238, 0.996], [0.0, 0.0, 4.981], [0.0, 1.413, 6.973], [1.998, 2.826, 6.973], [1.998, 4.238, 4.981], [0.0, 5.651, 0.996], [0.0, 7.064, 2.988], [1.998, 8.476, 2.988], [1.998, 9.889, 0.996], [0.0, 5.651, 4.981], [0.0, 7.064, 6.973], [1.998, 8.476, 6.973], [1.998, 9.889, 4.981], [3.996, 0.0, 0.996], [3.996, 1.413, 2.988], [5.994, 2.826, 2.988], [5.994, 4.238, 0.996], [3.996, 0.0, 4.981], [3.996, 1.413, 6.973], [5.994, 2.826, 6.973], [5.994, 4.238, 4.981], [3.996, 5.651, 0.996], [3.996, 7.064, 2.988], [5.994, 8.476, 2.988], [5.994, 9.889, 0.996], [3.996, 5.651, 4.981], [3.996, 7.064, 6.973], [5.994, 8.476, 6.973], [5.994, 9.889, 4.981]]}, "structure_after_relaxing": {"cell_A": [[7.992, 0.0, 0.0], [0.0, 11.302, 0.0], [0.0, 0.0, 7.93]], "symbols": ["Hg", "Se", "Zn", "Se", "Zn", "S", "Hg", "Se", "Zn", "S", "Hg", "Se", "Zn", "S", "Hg", "S", "Zn", "Se", "Zn", "Se", "Zn", "Se", "Zn", "S", "Zn", "Se", "Zn", "S", "Zn", "S", "Zn", "S"], "positions_A": [[-0.142, 0.052, 0.982], [-0.009, 1.538, 3.125], [2.034, 2.887, 2.99], [1.981, 4.407, 1.071], [-0.064, -0.058, 4.994], [-0.151, 1.412, 6.784], [1.989, 2.763, 6.93], [1.988, 4.431, 4.877], [-0.079, 5.754, 0.995], [-0.181, 7.005, 2.992], [1.935, 8.387, 3.071], [2.094, 9.969, 0.976], [-0.135, 5.69, 4.949], [-0.161, 6.996, 6.915], [2.005, 8.328, 6.852], [1.973, 10.086, 4.982], [4.142, -0.048, 1.026], [4.03, 1.424, 2.994], [5.975, 2.913, 3.054], [6.015, 4.205, 0.965], [4.041, -0.108, 4.931], [4.165, 1.301, 6.924], [6.042, 2.855, 6.842], [6.0, 4.249, 4.972], [4.069, 5.679, 0.927], [4.147, 6.988, 2.998], [6.034, 8.52, 2.997], [5.896, 9.714, 0.982], [4.122, 5.62, 5.013], [4.155, 6.972, 6.907], [5.98, 8.458, 6.904], [6.008, 9.839, 4.954]]}}, "superlattice_before_relaxing": {"cell_A": [[7.992, 0.0, 0.0], [0.0, 11.302, 0.0], [0.0, 0.0, 31.847]], "symbols": ["Ge", "Ge", "Ge", "Ge", "Ge", "Ge", "Ge", "Ge", "Ge", "Ge", "Ge", "Ge", "Ge", "Ge", "Ge", "Ge", "Ge", "Ge", "Ge", "Ge", "Ge", "Ge", "Ge", "Ge", "Ge", "Ge", "Ge", "Ge", "Ge", "Ge", "Ge", "Ge", "Ge", "Ge", "Ge", "Ge", "Ge", "Ge", "Ge", "Ge", "Ge", "Ge", "Ge", "Ge", "Ge", "Ge", "Ge", "Ge", "Ge", "Ge", "Ge", "Ge", "Ge", "Ge", "Ge", "Ge", "Ge", "Ge", "Ge", "Ge", "Ge", "Ge", "Ge", "Ge", "Hg", "Se", "Zn", "Se", "Zn", "S", "Hg", "Se", "Zn", "S", "Hg", "Se", "Zn", "S", "Hg", "S", "Zn", "Se", "Zn", "Se", "Zn", "Se", "Zn", "S", "Zn", "Se", "Zn", "S", "Zn", "S", "Zn", "S", "Hg", "Se", "Zn", "Se", "Zn", "S", "Hg", "Se", "Zn", "S", "Hg", "Se", "Zn", "S", "Hg", "S", "Zn", "Se", "Zn", "Se", "Zn", "Se", "Zn", "S", "Zn", "Se", "Zn", "S", "Zn", "S", "Zn", "S"], "positions_A": [[0.0, 0.0, 0.999], [0.0, 1.413, 2.998], [1.998, 2.826, 2.998], [1.998, 4.238, 0.999], [0.0, 0.0, 4.996], [0.0, 1.413, 6.994], [1.998, 2.826, 6.994], [1.998, 4.238, 4.996], [0.0, 0.0, 8.993], [0.0, 1.413, 10.991], [1.998, 2.826, 10.991], [1.998, 4.238, 8.993], [0.0, 0.0, 12.99], [0.0, 1.413, 14.988], [1.998, 2.826, 14.988], [1.998, 4.238, 12.99], [0.0, 5.651, 0.999], [0.0, 7.064, 2.998], [1.998, 8.477, 2.998], [1.998, 9.889, 0.999], [0.0, 5.651, 4.996], [0.0, 7.064, 6.994], [1.998, 8.477, 6.994], [1.998, 9.889, 4.996], [0.0, 5.651, 8.993], [0.0, 7.064, 10.991], [1.998, 8.477, 10.991], [1.998, 9.889, 8.993], [0.0, 5.651, 12.99], [0.0, 7.064, 14.988], [1.998, 8.477, 14.988], [1.998, 9.889, 12.99], [3.996, 0.0, 0.999], [3.996, 1.413, 2.998], [5.994, 2.826, 2.998], [5.994, 4.238, 0.999], [3.996, 0.0, 4.996], [3.996, 1.413, 6.994], [5.994, 2.826, 6.994], [5.994, 4.238, 4.996], [3.996, 0.0, 8.993], [3.996, 1.413, 10.991], [5.994, 2.826, 10.991], [5.994, 4.238, 8.993], [3.996, 0.0, 12.99], [3.996, 1.413, 14.988], [5.994, 2.826, 14.988], [5.994, 4.238, 12.99], [3.996, 5.651, 0.999], [3.996, 7.064, 2.998], [5.994, 8.477, 2.998], [5.994, 9.889, 0.999], [3.996, 5.651, 4.996], [3.996, 7.064, 6.994], [5.994, 8.477, 6.994], [5.994, 9.889, 4.996], [3.996, 5.651, 8.993], [3.996, 7.064, 10.991], [5.994, 8.477, 10.991], [5.994, 9.889, 8.993], [3.996, 5.651, 12.99], [3.996, 7.064, 14.988], [5.994, 8.477, 14.988], [5.994, 9.889, 12.99], [7.85, 0.052, 16.97], [7.983, 1.538, 19.112], [2.034, 2.887, 18.978], [1.981, 4.407, 17.058], [7.928, 11.244, 20.982], [7.84, 1.412, 22.771], [1.989, 2.763, 22.918], [1.988, 4.431, 20.864], [7.913, 5.754, 16.982], [7.811, 7.005, 18.979], [1.935, 8.387, 19.058], [2.094, 9.969, 16.963], [7.857, 5.69, 20.937], [7.831, 6.996, 22.902], [2.005, 8.328, 22.839], [1.973, 10.086, 20.969], [4.142, 11.254, 17.014], [4.03, 1.424, 18.981], [5.975, 2.913, 19.041], [6.015, 4.205, 16.952], [4.041, 11.194, 20.918], [4.165, 1.301, 22.912], [6.042, 2.855, 22.829], [6.0, 4.249, 20.959], [4.069, 5.679, 16.914], [4.147, 6.988, 18.986], [6.034, 8.52, 18.985], [5.896, 9.714, 16.969], [4.122, 5.62, 21.001], [4.155, 6.972, 22.895], [5.98, 8.458, 22.891], [6.008, 9.839, 20.942], [7.85, 0.052, 24.899], [7.983, 1.538, 27.042], [2.034, 2.887, 26.907], [1.981, 4.407, 24.988], [7.928, 11.244, 28.911], [7.84, 1.412, 30.701], [1.989, 2.763, 30.848], [1.988, 4.431, 28.794], [7.913, 5.754, 24.912], [7.811, 7.005, 26.909], [1.935, 8.387, 26.988], [2.094, 9.969, 24.893], [7.857, 5.69, 28.866], [7.831, 6.996, 30.832], [2.005, 8.328, 30.769], [1.973, 10.086, 28.899], [4.142, 11.254, 24.943], [4.03, 1.424, 26.911], [5.975, 2.913, 26.971], [6.015, 4.205, 24.882], [4.041, 11.194, 28.848], [4.165, 1.301, 30.841], [6.042, 2.855, 30.759], [6.0, 4.249, 28.889], [4.069, 5.679, 24.844], [4.147, 6.988, 26.915], [6.034, 8.52, 26.914], [5.896, 9.714, 24.899], [4.122, 5.62, 28.93], [4.155, 6.972, 30.824], [5.98, 8.458, 30.821], [6.008, 9.839, 28.871]]}, "superlattice_after_relaxing": {"cell_A": [[7.992, 0.0, 0.0], [0.0, 11.302, 0.0], [0.0, 0.0, 31.847]], "symbols": ["Ge", "Ge", "Ge", "Ge", "Ge", "Ge", "Ge", "Ge", "Ge", "Ge", "Ge", "Ge", "Ge", "Ge", "Ge", "Ge", "Ge", "Ge", "Ge", "Ge", "Ge", "Ge", "Ge", "Ge", "Ge", "Ge", "Ge", "Ge", "Ge", "Ge", "Ge", "Ge", "Ge", "Ge", "Ge", "Ge", "Ge", "Ge", "Ge", "Ge", "Ge", "Ge", "Ge", "Ge", "Ge", "Ge", "Ge", "Ge", "Ge", "Ge", "Ge", "Ge", "Ge", "Ge", "Ge", "Ge", "Ge", "Ge", "Ge", "Ge", "Ge", "Ge", "Ge", "Ge", "Hg", "Se", "Zn", "Se", "Zn", "S", "Hg", "Se", "Zn", "S", "Hg", "Se", "Zn", "S", "Hg", "S", "Zn", "Se", "Zn", "Se", "Zn", "Se", "Zn", "S", "Zn", "Se", "Zn", "S", "Zn", "S", "Zn", "S", "Hg", "Se", "Zn", "Se", "Zn", "S", "Hg", "Se", "Zn", "S", "Hg", "Se", "Zn", "S", "Hg", "S", "Zn", "Se", "Zn", "Se", "Zn", "Se", "Zn", "S", "Zn", "Se", "Zn", "S", "Zn", "S", "Zn", "S"], "positions_A": [[-0.088, 0.081, 1.034], [-0.014, 1.632, 2.946], [2.003, 3.032, 3.024], [1.993, 4.483, 1.073], [0.017, 0.197, 4.943], [0.013, 1.616, 6.94], [2.012, 3.023, 7.022], [2.011, 4.42, 5.027], [0.011, 0.199, 8.926], [0.015, 1.601, 10.917], [2.011, 3.018, 11.001], [2.012, 4.442, 9.009], [0.014, 0.175, 12.891], [0.004, 1.652, 14.804], [2.072, 2.924, 14.89], [2.028, 4.467, 12.984], [-0.074, 5.773, 0.996], [-0.014, 7.278, 2.957], [2.003, 8.664, 3.05], [1.991, 10.112, 1.115], [0.017, 5.841, 4.958], [0.014, 7.262, 6.966], [2.012, 8.673, 7.017], [2.011, 10.078, 5.03], [0.011, 5.852, 8.975], [0.018, 7.256, 10.985], [2.008, 8.679, 10.981], [2.009, 10.096, 8.994], [0.015, 5.872, 13.008], [0.015, 7.145, 15.102], [2.022, 8.522, 14.877], [2.022, 10.081, 12.983], [4.077, 0.062, 1.061], [4.022, 1.631, 2.959], [6.002, 3.061, 3.006], [6.012, 4.249, 0.883], [3.999, 0.204, 4.965], [4.009, 1.612, 6.971], [6.006, 3.026, 6.988], [6.002, 4.448, 5.004], [4.014, 0.196, 8.968], [4.012, 1.606, 10.965], [6.012, 3.016, 10.987], [6.01, 4.433, 8.989], [4.008, 0.209, 12.969], [4.034, 1.458, 15.064], [5.954, 2.949, 14.843], [5.992, 4.489, 12.951], [4.08, 5.748, 0.997], [4.021, 7.271, 2.944], [5.999, 8.694, 3.018], [5.995, 9.86, 0.884], [3.999, 5.846, 4.949], [4.008, 7.261, 6.954], [6.006, 8.676, 6.999], [6.002, 10.101, 5.007], [4.014, 5.849, 8.956], [4.009, 7.279, 10.939], [6.013, 8.674, 11.02], [6.012, 10.083, 9.007], [4.008, 5.894, 12.936], [4.003, 7.108, 15.043], [5.989, 8.533, 14.979], [5.996, 10.085, 13.041], [7.842, 0.146, 16.749], [7.962, 1.29, 19.162], [2.008, 2.608, 18.997], [1.986, 4.146, 17.031], [7.91, 11.028, 21.028], [7.823, 1.192, 22.821], [1.962, 2.564, 22.879], [1.969, 4.231, 20.82], [7.968, 5.669, 17.01], [7.807, 6.813, 19.059], [1.927, 8.204, 19.005], [2.072, 9.838, 16.915], [7.841, 5.481, 20.99], [7.82, 6.789, 22.936], [1.985, 8.144, 22.843], [1.957, 9.87, 20.946], [4.12, 11.223, 16.924], [4.019, 1.206, 19.029], [5.974, 2.672, 19.079], [6.007, 4.12, 17.024], [4.025, 10.976, 20.954], [4.142, 1.102, 22.921], [6.03, 2.642, 22.836], [5.978, 4.048, 20.974], [4.015, 5.605, 16.919], [4.133, 6.799, 19.051], [6.024, 8.32, 19.011], [5.915, 9.669, 17.052], [4.093, 5.418, 21.054], [4.129, 6.768, 22.936], [5.965, 8.239, 22.9], [5.991, 9.628, 20.967], [7.849, -0.14, 24.976], [7.969, 1.35, 27.115], [2.03, 2.669, 26.889], [1.963, 4.184, 24.969], [7.941, 11.023, 28.95], [7.875, 1.171, 30.826], [1.924, 2.832, 31.077], [1.976, 4.202, 28.759], [7.905, 5.534, 24.932], [7.799, 6.802, 26.906], [1.933, 8.162, 26.998], [2.084, 9.765, 24.905], [7.866, 5.458, 28.836], [7.874, 6.871, 30.76], [1.996, 8.479, 31.101], [1.971, 9.871, 28.869], [4.13, 11.051, 24.943], [4.027, 1.225, 26.905], [5.963, 2.72, 26.971], [6.0, 3.999, 24.883], [4.021, 10.967, 28.811], [4.093, 1.212, 30.752], [6.069, 2.729, 30.848], [5.997, 4.038, 28.891], [4.044, 5.464, 24.876], [4.146, 6.772, 26.941], [6.023, 8.313, 26.873], [5.889, 9.52, 24.883], [4.092, 5.388, 28.951], [4.11, 6.871, 30.792], [5.995, 8.362, 30.803], [6.005, 9.656, 28.798]]}, "run_times": ["r²SCAN+rVV10 relaxation of a strained layer in VASP, 2 runs (4 to 32 atoms): 121 to 1,566 s each on 16 vCPUs (AMD EPYC).", "r²SCAN and HSE06 levels of a strained layer in VASP, 2 runs (4 to 32 atoms): 413 to 1,964 s each on 16 vCPUs (AMD EPYC).", "r²SCAN levels of a strained layer, without and with spin–orbit coupling, in VASP, 2 runs (4 to 32 atoms): 45 to 914 s each on 16 vCPUs (AMD EPYC, Intel Xeon).", "r²SCAN relaxation of the superlattice in VASP, 2 runs (128 atoms): 1,759 to 4,358 s each on 60 vCPUs (AMD EPYC)."]}